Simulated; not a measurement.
{"property": "how strain changes a hop's barrier", "host": "zinc-blende BN", "formula": "BN", "defect": "an interstitial Cr", "symbol": "Cr_i", "method": "Plane-wave PAW DFT, in a supercell of 256 sites with one k-point away from Γ, Gaussian smearing of 0.01 eV and no symmetry, at 0 K and without vibrations, dispersion or spin–orbit coupling. The starts are the lowest form and the highest saddle of the lowest path for long-range travel that a search with elastic bands had found in r²SCAN, without strain and with an older build. r²SCAN relaxed the atoms to 0.005 eV/Å without strain, and to 0.01 at each strain of the series. The saddle, to twice those forces, came from a minimum-mode search that tested its curvature and order once but not its ends, and was mostly followed by relaxations across that mode and our own Newton steps along it. HSE06 and PBEsol each moved the atoms again, without strain. Each method has its own lattice and elastic constants, and its cutoff's middle is 570 eV in r²SCAN, 510 eV in HSE06 and 510 eV in PBEsol. Each relaxed cell was searched for lower electronic states, with an open shell's net spin held. A strained one starts from the unstrained structure and magnetic order, so another form may come lower under strain. Dipoles come from the stress less the perfect supercell's, averaged over the defect's own symmetry. Charged formation energies have Kumagai and Oba's correction, with r²SCAN's static permittivity and its slope in the strain. Their dipoles take the band edge's own slope, in place of the program's estimated offset. A barrier is a plain difference of energies.", "known_error": "This kind missed its check against measurements. The main methods missed five measured migration volumes, all small, by 93% of their mean size on average. Only one was in a host with a gap, germanium, where r²SCAN has the right sign but over twice the size. No saddle's anisotropy was checked. A migration volume can depend on the supercell's size, mostly in oxides and Ge. In r²SCAN a larger supercell changed 13 of 77 migration volumes by over 10% and 0.5 Å³, with a median of 19% among those. Ten of them were among the 32 in oxides, and two among the five in Ge.", "definitions": "Strain and stress are positive in tension. The conventional cell's a lies along x and its b in the plane of x and y, and tensors are listed as xx, yy, zz, yz, xz and xy. The elastic dipole is minus the formation energy's slope in the strain, with the atoms' chemical potentials fixed. The relaxation volume is that energy's slope in the pressure, where 1 Å³ is 6.24 meV/GPa. It's the crystal's change of volume at a fixed number of sites. An atom's listed neighbours are only its nearest, and may leave out bonds that are over about a tenth longer. A charged defect's values depend on where its electrons go, and have the Fermi level tied to the valence band's top unless they name the conduction band. Where a strain splits either edge, dipoles and slopes take its mean. The barrier is the saddle's energy over the lowest form's, which needn't lie beside it, and leaves out the defect's formation. The migration dipole is the saddle's less the mean over the lowest form's orientations, and a positive migration volume means that pressure raises the barrier. Under biaxial strain the crystal is a film on the named plane with a free face, and under uniaxial stress a bar along the named direction with free sides, both by linear elasticity. Planes or directions that are alike in r²SCAN are listed apart where another method tells them apart. They may be alike only by chance. Otherwise that method's state has less symmetry, or a slight distortion was averaged away in r²SCAN, and then which of them is singled out is arbitrary. Slopes are for the printed orientation under each equivalent plane or direction. The series takes at each sign the one that lowers the energy most, as if the defect could turn, and does so for the form and the saddle separately, so it gives the easiest copy of this hop, which needn't be enough for long-range travel. The barrier's slopes hold only while a strain splits the lowest form's orientations by less than kT.", "notes": ["This charge needn't be the stable one at a given Fermi level.", "At a uniaxial strain of -1% in r²SCAN, the saddle may have changed its form, as an atom moved 0.23 Å and its energy is 20 meV lower than the stresses account for."], "host_crystal": {"space_group": "F-43m", "a_b_c_Å": {"r²SCAN": [3.61, 3.61, 3.61], "HSE06": [3.596, 3.596, 3.596], "PBEsol": [3.606, 3.606, 3.606]}, "volume_per_atom_Å3": {"r²SCAN": 5.88, "HSE06": 5.81, "PBEsol": 5.86}, "bulk_modulus_GPa": {"r²SCAN": 390, "HSE06": 404, "PBEsol": 386}, "elastic_constants_in_r²SCAN_GPa": {"C11": 823, "C12": 174, "C44": 467}, "band_gap_eV": {"r²SCAN": 5.0, "HSE06": 5.8, "PBEsol": 4.29}, "gap_under_pressure_meV_per_GPa": {"r²SCAN": 3.3, "HSE06": 3.3, "PBEsol": 2.7}}, "lowest_form": {"charge": 2, "net_spin_μB": 2, "structure_in_r²SCAN": {"point_group_within_0.04_Å": "m", "in_words": "One Cr lies between the sites, with 4 B at 1.84 to 1.90 Å and 6 N at 1.88 to 1.98 Å. One B has 3 N at 1.38 to 1.52 Å and 1 Cr at 1.89 Å, and lies 0.49 Å from a site of B, which in the perfect crystal has 4 neighbours at a mean 1.56 Å. The host's other largest moves are B by 0.39 Å and B by 0.39 Å. The largest moments, in μB, are 1.39 on Cr.", "nearest_atoms_Å": ["Cr 0.58 0.58 0.46", "B -0.58 -0.58 -0.46", "N -1.25 -1.25 -1.47", "N -1.29 0.50 0.34", "N 0.50 -1.29 0.34", "B 1.82 -0.10 1.64", "B -0.10 1.82 1.64", "B 1.70 1.70 -0.60", "N 0.75 0.75 -1.44", "N 0.73 0.73 2.41", "N 2.56 0.69 0.49", "N 0.69 2.56 0.49"]}, "Bader_charges_and_volumes_in_r²SCAN": "Cr +1.14 e and 6.4 Å³; B +2.19 e and 1.6 Å³; the perfect host's B +2.26 e and 1.5 Å³; the perfect host's N -2.26 e and 10.3 Å³", "elastic_dipole_eV": {"r²SCAN": [41.3, 41.3, 43.8, 8.9, 8.9, 18.7], "HSE06": [41.2, 41.2, 44.0, 9.0, 9.0, 17.9], "PBEsol": [39.5, 39.5, 42.0, 8.9, 8.9, 17.1]}, "relaxation_volume_Å3": {"r²SCAN": 17.3, "HSE06": 16.7, "PBEsol": 16.7}, "relaxation_volume_with_the_Fermi_level_at_the_conduction_band_Å3": {"r²SCAN": 18.3, "HSE06": 17.7, "PBEsol": 17.6}}, "saddle": {"charge": 2, "net_spin_μB": 2, "structure_in_r²SCAN": {"point_group_within_0.04_Å": "1", "in_words": "One Cr lies between the sites, with 4 N at 1.66 to 1.96 Å, 1 B at 1.79 Å and 5 B at 1.96 to 2.37 Å. One N has 2 B at 1.44 to 1.50 Å and 1 Cr at 1.66 Å, and lies 0.46 Å from a site of N, which in the perfect crystal has 4 neighbours at a mean 1.56 Å. The host's other largest moves are B by 0.43 Å, B by 0.35 Å and N by 0.34 Å. The largest moments, in μB, are 1.43 on Cr.", "nearest_atoms_Å": ["N 0.20 0.69 0.42", "Cr -0.20 -0.69 -0.42", "B 1.20 1.31 1.25", "B -0.66 1.39 -0.59", "B 1.55 -0.68 -0.78", "N 0.19 -1.78 -1.79", "N -1.70 -1.54 0.34", "B -0.86 -0.69 1.43", "N -1.54 0.23 -1.52", "B -0.62 -2.68 -0.81", "B -0.67 -0.71 -2.59", "B -2.56 -0.64 -0.63"]}, "Bader_charges_and_volumes_in_r²SCAN": "Cr +1.12 e and 6.8 Å³; N -1.74 e and 8.9 Å³", "elastic_dipole_eV": {"r²SCAN": [44.2, 50.1, 44.2, 17.6, -11.9, 2.6], "HSE06": [42.3, 47.4, 46.5, 21.1, -14.1, -4.1], "PBEsol": [40.6, 44.5, 44.5, 16.3, -20.6, -8.1]}, "relaxation_volume_Å3": {"r²SCAN": 18.9, "HSE06": 18.0, "PBEsol": 17.9}, "relaxation_volume_with_the_Fermi_level_at_the_conduction_band_Å3": {"r²SCAN": 20.0, "HSE06": 19.0, "PBEsol": 18.8}}, "hop": {"largest_moves_between_its_ends": "Cr by (-0.2, 0.0, -0.5) Å", "barrier_eV": {"r²SCAN": 2.28, "HSE06": 2.37, "PBEsol": 2.07}, "migration_dipole_eV": {"r²SCAN": [2.1, 8.0, 2.1, 17.6, -11.9, 2.6], "HSE06": [0.2, 5.2, 4.4, 21.1, -14.1, -4.1], "PBEsol": [0.3, 4.1, 4.2, 16.3, -20.6, -8.1]}, "migration_volume_Å3": {"r²SCAN": 1.7, "HSE06": 1.3, "PBEsol": 1.2}, "slopes_of_the_barrier": {"meV_per_%_of_biaxial_strain": {"(0 0 1)": {"r²SCAN": -92, "HSE06": -35, "PBEsol": -25}, "(0 1 0)": {"r²SCAN": -8, "HSE06": -22, "PBEsol": -26}, "(1 0 0)": {"r²SCAN": -92, "HSE06": -95, "PBEsol": -82}}, "meV_per_%_of_strain_under_uniaxial_stress": {"[1 1 0]": {"r²SCAN": -72, "HSE06": 23, "PBEsol": 68}, "[1 -1 0]": {"r²SCAN": -21, "HSE06": -58, "PBEsol": -93}, "[1 0 -1]": {"r²SCAN": -123, "HSE06": -151, "PBEsol": -217}, "[0 1 1]": {"r²SCAN": -221, "HSE06": -257, "PBEsol": -202}, "[0 1 -1]": {"r²SCAN": 128, "HSE06": 161, "PBEsol": 120}, "[1 0 1]": {"r²SCAN": 114, "HSE06": 128, "PBEsol": 191}}}, "classical_rates_with_an_assumed_prefactor_of_1e13_per_s": {"at_400_°C": {"log10_of_hops_per_s": {"r²SCAN": -4.1, "HSE06": -4.8, "PBEsol": -2.5}, "factor_at_1_GPa_of_pressure": {"r²SCAN": 0.84, "HSE06": 0.87, "PBEsol": 0.88}, "range_of_the_methods_in_decades": 2.2}}}, "agreement_of_the_methods": "Each of the defect's volumes and slopes has 3 methods. Of the 14 that aren't close to zero, they differ on the sign of 1 (the uniaxial slope for the barrier on [1 1 0]), and their range is a median 27% of the largest size.", "series_in_r²SCAN": {"hydrostatic_pressure": {"volume_change_%": [-1.5, 0.0, 1.5], "pressure_GPa": [6.04, 0.0, -5.69], "lowest_form": {"mean_distance_from_Cr_to_its_4_nearest_B_Å": [1.857, 1.87, 1.882]}, "saddle": {"mean_distance_from_Cr_to_its_2_nearest_N_Å": [1.719, 1.727, 1.735]}, "barrier_eV": [2.344, 2.284, 2.222]}, "biaxial_strain_on_(0 0 1)_unless_another_is_named": {"strain_%": [-2.0, -1.0, 0.0, 1.0, 2.0], "stress_GPa": [-19.91, -9.59, 0.0, 8.9, 17.17], "volume_change_per_unit_strain": 1.58, "lowest_form": {"plane": ["(0 0 1)", "(0 0 1)", null, "(0 1 0)", "(0 1 0)"], "mean_distance_from_Cr_to_its_4_nearest_B_Å": [1.838, 1.854, 1.87, 1.882, 1.894]}, "saddle": {"plane": ["(0 1 0)", "(0 1 0)", null, "(0 0 1)", "(0 0 1)"], "mean_distance_from_Cr_to_its_2_nearest_N_Å": [1.708, 1.717, 1.727, 1.732, 1.738]}, "barrier_eV": [2.36, 2.318, 2.284, 2.197, 2.12]}, "uniaxial_stress_along_[1 1 0]_unless_another_is_named": {"strain_%": [-1.0, 0.0, 1.0], "stress_GPa": [-9.6, 0.0, 8.99], "volume_change_per_unit_strain": 0.79, "lowest_form": {"direction": ["[1 -1 0]", null, "[1 1 0]"], "mean_distance_from_Cr_to_its_4_nearest_B_Å": [1.87, 1.87, 1.884]}, "saddle": {"direction": ["[0 1 -1]", null, "[0 1 1]"], "mean_distance_from_Cr_to_its_2_nearest_N_Å": [1.746, 1.727, 1.754]}, "barrier_eV": [2.322, 2.284, 2.227]}}, "run_times": ["r²SCAN relaxation and search for lower states of the perfect supercell, in the DFT code (256 atoms): 100 s on 8 vCPUs (AMD EPYC).", "r²SCAN relaxation and search for lower states, in the DFT code (257 atoms): 300 s on 8 vCPUs (AMD EPYC 9755).", "r²SCAN relaxations and searches for lower states under strain of the perfect supercell, in the DFT code, 7 runs (256 atoms): 153 to 380 s each on 8 vCPUs (AMD EPYC).", "r²SCAN relaxations and searches for lower states under strain, in the DFT code (257 atoms): 2,561 s on 8 vCPUs (AMD EPYC 9755).", "r²SCAN saddle search and search for lower states, in the DFT code (257 atoms): 1,915 s on 8 vCPUs (AMD EPYC 9755).", "r²SCAN saddle searches and searches for lower states under strain, in the DFT code (257 atoms): 6,655 s on 8 vCPUs (AMD EPYC 9755).", "HSE06 relaxation and search for lower states of the perfect supercell, in the DFT code (256 atoms): 29 s on one H200.", "HSE06 relaxation and search for lower states, in the DFT code (257 atoms): 50 s on one H100.", "HSE06 saddle search and search for lower states, in the DFT code (257 atoms): 268 s on one H100.", "PBEsol relaxation and search for lower states of the perfect supercell, in the DFT code (256 atoms): 63 s on 8 vCPUs (AMD EPYC).", "PBEsol relaxation and search for lower states, in the DFT code (257 atoms): 187 s on 8 vCPUs (AMD EPYC 9755).", "PBEsol saddle search and search for lower states, in the DFT code (257 atoms): 1,142 s on 8 vCPUs (AMD EPYC 9755)."]}